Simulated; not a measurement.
{"molecule": "GaH(NMe2)2", "what": "The cross section and rate for the ionisation of bis(dimethylamido)hydridogallium by electrons, with its polarisability, in the gas", "formula": "C4H13GaN2", "ligands": {"NMe2": "dimethylamido"}, "about": "Each species is calculated as one molecule in vacuum, in its lowest form found. Molecules are chosen to fill series, and some have never been made.", "series": ["The ions of MH(NMe2)2, in the gas", "The ions of Ga(NMe2)2X, in the gas", "The ions of GaHX2, in the gas", "The ions of GaH₃₋ₙ(NMe2)ₙ, in the gas", "The ions of GaH(NMe2)ₙ, in the gas"], "method": {"structure": "The lowest form found of the neutral, a singlet, from starts that the learned potential OrbMol-v2 proposed. It was relaxed in ωB97X-D3(BJ), in PySCF.", "cross_section": "The binary-encounter-Bethe (BEB) model of Kim and Rudd (Phys. Rev. A 50, 3954), a formula with no fitted constant, on the binding and kinetic energies of Hartree–Fock orbitals from PySCF 2.15.1. Those are in def2-TZVP. The level with the largest share (100%) of the orbital that ωB97X-D3(BJ)'s ion lacks is moved to ωB97M-V's vertical ionisation energy, as is any that lies above that, and the others keep Hartree–Fock's energies, which are often too deep. The rates depend strongly on those levels, so they're rougher than the peak. It's the total over all the ions that a collision gives, but leaves out excitation followed by autoionisation. Orbitals of like energies are listed together. Atoms beyond Ne have that basis uncontracted, and SBKJC core potentials, after Huo and Kim (Chem. Phys. Lett. 319, 576). Ionisation from those cores is left out.", "on_G₀W₀'s_levels": "The same sum, on ωB97X-D3(BJ)'s orbitals in that basis, with their binding energies from PySCF's G₀W₀ (density-fitted, by analytic continuation), and with no level moved. Each estimates a band of the photoelectron spectrum, without spin–orbit coupling, though beyond about 20 eV a real band often breaks up into satellites. Levels that DFT puts deeper than 40 eV only keep DFT's energies, and are marked so. A level's make-up is Löwdin's, in the free atoms' orbitals.", "dipole_and_polarisability": "ωB97M-V without its VV10 term, in PySCF, with all electrons in x2c-TZVPPall and diffuse functions. The polarisability is the electronic part alone, from the dipole in small static fields."}, "checks_against_measurements": ["On 13 measured peak cross sections of main-group molecules (etchants, CO2 and halides of Si, Ga, Ge and Sn), BEB on Hartree–Fock's levels is off by a mean of 1.54 Å² (20.6%), and it misses the limits that were set beforehand (20% in values, 50% in their differences, and 85% of those with the right sign). Its mean signed error is -9.8%, and its largest is 3.71 Å². Its differences between related molecules are 38% off, and 10 of the 11 that are clearly not zero have the right sign. On those 13, BEB on G₀W₀'s levels is off by 22.7%, and misses the limits too. On 7 more (alcohols, oxides of nitrogen and C2H2), which are too few to judge, the two are off by 12.5% and 20.6%, or 16.1% and 19.5% with a rough value for SiMe4.", "The rates, and the cross sections away from the peak, aren't checked.", "On 240 measured photoelectron bands up to 20 eV, of 50 small closed-shell molecules with no metal (matched in order), G₀W₀ is off by a mean of 0.24 eV (1.6%) and at most 1.0 eV, which passes the limit of 3% that was set beforehand. On 58 measured first bands of closed shells, many with heavy atoms, G₀W₀ is off by a mean of 0.15 eV (1.3%) and at most 0.5 eV, which passes the limit of 3% that was set beforehand. Radicals' aren't checked.", "On 16 measured polarisabilities (of hydrides, halides, three metallocenes and OsO4), ωB97M-V is off by a mean of 0.31 Å³ (3.6%), which passes the limit of 6% that was set beforehand, as do its trends. It had no case like this one, so this counts as unchecked."], "vertical_ionisation_energy_eV": {"ωB97M-V": 7.78, "PBE0-D3(BJ)": 7.36, "r²SCAN-D4": 7.14, "B2GP-PLYP-D3(BJ)": 7.61, "CCSD(T)": 7.73}, "Hartree–Fock_orbitals_[binding_eV,kinetic_eV,electrons]": [[8.9, 44.6, 2, "moved to the ionisation energy"], [9.6, 38.5, 2], [11.9, 31.9, 2], [12.2, 45.7, 2], [13.5, 33.7, 2], [13.9, 32.4, 2], [14.4, 28.1, 6], [16.1, 34.4, 4], [16.6, 26.7, 4], [16.8, 30.4, 2], [18.0, 29.1, 2], [22.4, 42.7, 4], [25.6, 37.6, 4], [30.9, 247.9, 4], [31.4, 349.8, 6], [32.5, 144.0, 4], [122.5, 166.7, 6], [178.5, 88.6, 2], [305.9, 436.0, 8], [422.6, 601.9, 4]], "BEB_cross_section_Å²": {"8 eV": 0.0405, "10 eV": 0.481, "12 eV": 1.12, "15 eV": 2.64, "20 eV": 6.49, "30 eV": 12.4, "50 eV": 17.4, "70 eV": 18.6, "100 eV": 18.3, "200 eV": 14.8, "500 eV": 8.9, "1000 eV": 5.5}, "its_peak": {"eV": 76, "Å²": 18.7}, "BEB_rate_coefficient_for_Maxwellian_electrons_m³_per_s": {"kT = 2 eV": {"value": 6.6e-16, "with_the_methods'_highest_and_lowest_ionisation_energies": [6.6e-16, 9e-16]}, "kT = 3 eV": {"value": 4.3e-15, "with_the_methods'_highest_and_lowest_ionisation_energies": [4.3e-15, 5.1e-15]}, "kT = 5 eV": {"value": 2.5e-14, "with_the_methods'_highest_and_lowest_ionisation_energies": [2.5e-14, 2.7e-14]}, "kT = 10 eV": {"value": 1.3e-13, "with_the_methods'_highest_and_lowest_ionisation_energies": [1.3e-13, 1.3e-13]}}, "on_G₀W₀'s_levels": {"G₀W₀_levels_[binding_eV,kinetic_eV,electrons,make-up]": [[8.0, 47.1, 2, "76% N 2p"], [8.8, 38.9, 2, "62% N 2p"], [11.2, 36.0, 2, "43% H 1s, 22% Ga 4p"], [11.3, 49.3, 2, "45% N 2p, 23% C 2p"], [12.8, 34.2, 2, "54% C 2p, 35% H 1s"], [13.1, 33.2, 2, "51% C 2p, 34% H 1s"], [13.7, 28.7, 6, "51% C 2p, 36% H 1s"], [14.8, 37.6, 2, "48% C 2p, 30% N 2p"], [15.1, 33.6, 2, "48% C 2p, 24% N 2p"], [15.3, 27.4, 4, "52% C 2p, 25% H 1s"], [15.6, 31.7, 2, "47% C 2p, 23% N 2p"], [16.6, 30.6, 2, "33% C 2p, 28% N 2p"], [20.0, 48.6, 4, "30% H 1s, 22% C 2s"], [22.6, 40.1, 2, "48% C 2s, 31% H 1s"], [22.8, 44.3, 2, "46% C 2s, 31% H 1s"], [25.5, 340.0, 10, "95% Ga 3d"], [27.4, 59.8, 4, "43% N 2s, 23% C 2s"], [104.7, 165.6, 6, "100% Ga 3p", "DFT's"], [155.5, 87.9, 2, "99% Ga 3s", "DFT's"], [280.0, 435.5, 8, "99% C 1s", "DFT's"], [391.6, 601.4, 4, "100% N 1s", "DFT's"]], "BEB_cross_section_Å²": {"8 eV": 0.00589, "10 eV": 0.561, "12 eV": 1.35, "15 eV": 3.24, "20 eV": 7.76, "30 eV": 14.3, "50 eV": 19.7, "70 eV": 20.8, "100 eV": 20.3, "200 eV": 16.3, "500 eV": 9.82, "1000 eV": 6.05}, "its_peak": {"eV": 74, "Å²": 20.8}, "BEB_rate_coefficient_for_Maxwellian_electrons_m³_per_s": {"kT = 2 eV": 7.6e-16, "kT = 3 eV": 5.1e-15, "kT = 5 eV": 3e-14, "kT = 10 eV": 1.5e-13}, "agreement": "Its first level, at 7.96 eV, is 2% above ωB97M-V's vertical ionisation energy. Its peak is 12% above that on Hartree–Fock's levels, and its rate at kT = 3 eV is 19% above theirs."}, "in_ωB97M-V": {"dipole_moment_D": 0.48, "mean_polarisability_Å³": 15.1}, "atoms_in_ωB97X-D3(BJ)_Å": "Ga 0.000 0.000 0.000; H -1.002 -0.771 0.912; C 0.944 2.708 -0.584; N 0.270 1.779 0.296; C -0.201 2.400 1.518; H 0.309 3.593 -0.788; H 1.895 3.083 -0.154; H 1.170 2.241 -1.553; H -0.743 1.672 2.141; H 0.633 2.806 2.125; H -0.891 3.241 1.306; C 1.994 -0.445 -2.096; N 0.860 -0.909 -1.327; C 0.416 -2.230 -1.720; H 2.389 0.497 -1.689; H 2.819 -1.184 -2.071; H 1.741 -0.277 -3.162; H 1.228 -2.978 -1.626; H -0.421 -2.565 -1.086; H 0.068 -2.255 -2.772", "run_times": ["ωB97X-D3(BJ) relaxations of a neutral species, with its vibrations, and its single points in four functionals and with spin–orbit coupling, and its ions at that structure, its Hartree–Fock orbitals and its dipole in small fields, in PySCF (20 atoms): 936 s on 8 vCPUs (AMD EPYC).", "ωB97X-D3(BJ) single points of a neutral and its cation, with the neutral's Hartree–Fock orbitals and G0W0 levels, in PySCF (20 atoms): 219 s on 8 vCPUs (AMD EPYC)."]}